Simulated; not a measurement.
{"formula": "Hf2TaIn", "space_group": "P4/mmm", "property": "Bader charges", "method": {"name": "r²SCAN, with Bader's analysis of the density", "program": "our DFT code", "known_error": "In our tests on over 100 crystals, our DFT code's and VASP's mean charges of an element differed by 0.01 e in the median, and by about 0.3 e at most, in perchlorates, where our DFT code's match a calculation with all the electrons."}, "notes": ["A Bader charge is not an oxidation state: in a salt it's usually smaller, and in an alloy it also counts how the atoms share the space.", "Our own script averages the atoms' charges, and gives any maximum of the density on a bond between two like atoms of a non-metal or metalloid to those atoms.", "Electrons between the atoms, as in an electride, count as an atom's unless the density has a maximum there.", "The values leave out spin–orbit coupling."], "values": {"mean_charges_e": {"Hf": 0.88, "Ta": -0.78, "In": -0.98}, "mean_basin_volumes_Å3": {"Hf": 17.4, "Ta": 23.1, "In": 25.4}}, "structure": {"cell": {"a": 3.505, "c": 6.782}, "sites": [["Hf", "2g", 0, 0, 0.2326], ["Ta", "1c", 0.5, 0.5, 0], ["In", "1d", 0.5, 0.5, 0.5]], "relaxed_in": "r²SCAN", "starting_structure": "a calculated one from the Alexandria database"}, "ground_state": {"method": "r²SCAN", "program": "our DFT code", "energy_above_hull_meV_per_atom": 24, "magnetic_order": "none"}, "run_times": {"this_property": ["Our DFT code, r²SCAN single point with Bader charges (4 atoms, 2,560 k-points): 29 s on 4 vCPUs (AMD EPYC)."]}}